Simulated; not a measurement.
{"formula": "NaSr2AlAs3", "space_group": "C2/m", "property": "spin–orbit splittings at the band edges", "method": {"name": "r²SCAN with spin–orbit coupling", "program": "dft", "known_error": "In our tests on 11 semiconductors with no atom heavier than tellurium, r²SCAN's split-off energies were typically 5% under the measured ones (in Carrier and Wei, arXiv:cond-mat/0403409), while its gaps are usually too narrow, and its spin splittings have had only one test against measurement (Sakano et al., arXiv:1205.3005)."}, "notes": ["The bands, and so the gap, were made self-consistent with spin–orbit coupling, with no atom moved.", "The crystal has an inversion, which with time reversal keeps every level twofold, so no band's spins are split.", "Coordinates of k are in the reciprocal axes of the conventional cell."], "caution": "The crystal's structure or ground state is in some doubt; see the notes after the results.", "structure": {"cell": {"a": 13.752, "b": 9.285, "c": 11.744, "beta": 106.72}, "sites": [["Na", "4g", 0, 0.2008, 0], ["Na", "4i", 0.1448, 0, 0.2336], ["Sr", "4e", 0.25, 0.25, 0], ["Sr", "4f", 0.25, 0.25, 0.5], ["Sr", "8j", 0.0298, 0.2766, 0.6852], ["Al", "4i", 0.1987, 0, 0.7333], ["Al", "4i", 0.4101, 0, 0.883], ["As", "4i", 0.0888, 0, 0.8641], ["As", "4i", 0.0923, 0, 0.5096], ["As", "4i", 0.4059, 0, 0.4846], ["As", "4i", 0.408, 0, 0.0975], ["As", "8j", 0.1824, 0.2918, 0.2279]], "relaxed_in": "r²SCAN+rVV10", "starting_structure": "a guess, made by putting other elements into another crystal's structure, and relaxing or resizing it with learned potentials"}, "values": {"r²SCAN_gap_without_the_coupling_eV": 0.27, "r²SCAN_gap_with_the_coupling_eV": 0.25, "valence_top_at": "zone-boundary point k = (1, 0, 0)", "conduction_bottom_at": "zone-boundary point k = (1, 0, 0)", "valence_spin_splitting_meV": 0, "valence_spin_splitting_coefficient_α_eV_Å": 0, "conduction_spin_splitting_meV": 0, "conduction_spin_splitting_coefficient_α_eV_Å": 0}, "ground_state": {"method": "r²SCAN+rVV10", "program": "dft", "energy_above_hull_meV_per_atom": 0, "magnetic_order": "none"}, "notes_on_the_results": {"notes": ["Without the coupling, neither edge is a threefold level that lies clear of the other bands, so no split-off energy is given.", "The remaining notes are on the crystal's structure and ground state.", "In r²SCAN+rVV10, a gap as narrow as this crystal's is often half the real one, or less."]}, "run_times": {"this_property": ["r²SCAN single point (28 atoms, 18 k-points): 29 s on 4 vCPUs (Intel Xeon).", "r²SCAN single point (28 atoms, 72 k-points): 26 s on 16 vCPUs (Intel Xeon).", "r²SCAN single point with band energies, 2 runs (28 atoms, 30 k-points): 17 s (bands at 13 k-points) and 51 s (bands at 75 k-points) on 16 vCPUs (Intel Xeon).", "r²SCAN+SOC single point with band energies (28 atoms, 24 k-points, with a search for the band edges over many further k-points): 73 s on 16 vCPUs (Intel Xeon).", "Together these used 46 vCPU-minutes."]}}